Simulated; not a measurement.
{"step": "CHCHCHCHCCHC* + O* → CCHCHCHCCHC* + OH*", "face": "Ir(111)", "about": "Part of a network of reactions for the thermal atomic layer deposition of Ir on itself. The slab was cut from the crystal at rev-vdW-DF2's lattice (a = 3.859 Å), and is 11.1 Å thick, with its lowest 67% of atoms held. In rev-vdW-DF2's tests of this slab with Cl, CO and an adatom, a finer k-mesh than the energies' moved an energy of adsorption by up to 0.02 eV (1.0%), a wider cell (where the site was the same) by 0.05 eV (2.3%), and more held layers by 0.06 eV (2.9%), where the percentages are of those energies' mean size.", "method": "Plane-wave PAW DFT in our DFT code. rev-vdW-DF2 made the structures and vibrations, from starts that learned potentials proposed, and r²SCAN+rVV10, optB88-vdW and RPBE are single points on those structures. optB88-vdW is close kin to rev-vdW-DF2, so their agreement shows little, and RPBE has no dispersion, so it binds large fragments too weakly. A star marks what is adsorbed. Each fragment is alone in its cell on a clean face, where a film that grows is crowded and rough. Energies are electronic, with no zero-point energy unless they say so. The slab is Ir96, with its lowest 64 atoms held, in a cell of 1.03 nm² by 27.5 Å, with a dipole correction. Its k-mesh is 2×2 shifted for structures and 3×3 shifted for energies, which are extrapolated from a Gaussian smearing of 0.2 eV. Each energy had a search for lower electronic states. rev-vdW-DF2's also tested for a magnet, and the other methods have spin only where it found one. Wavenumbers are with the slab held still, so by the reduced mass the stretch of a bond to one of its atoms is too low, by up to about half where that atom is much the lighter. Reactants and products are each at their lowest found, and apart, from runs that aren't among those timed here. Atoms count as bonded within 1.22 times the sum of their covalent radii plus 0.1 Å, and hollows of different stacking aren't told apart.", "search": "The learned potential PET-MAD began 18 scans and 40 guesses with the bonds half made, and refined the lowest, which it also tried at 24 other places. Another learned potential climbed from 32 copies of the lowest tops. DFT tried 4 of the lowest paths, and a lower one may exist. Moves between sites and conformers are taken to be faster than the step. One calculator jumped between all these structures, which is the likely cause of any warning on its trajectory's energy.", "known_errors": ["Against 15 barriers of small molecules on Ru, Rh, Ir and NiAl, derived from measurements (three are those of functionals that match molecular beams, one of them RPBE), the mean absolute error was 0.41 eV (46% of the mean size) in rev-vdW-DF2, 0.50 (55%) in r²SCAN+rVV10, 0.35 (39%) in optB88-vdW and 0.16 (18%) in RPBE. On average rev-vdW-DF2 put the 7 from the gas 0.56 eV (77%) too low, the 5 splittings on the surface 0.29 eV (31%) too low and the 3 recombinations 0.28 eV (22%) too high. In rev-vdW-DF2, 29 differences between them of over 0.2 eV (0.87 on average) were 58% off, and 86% had the right sign. So rev-vdW-DF2 missed our pass mark (0.2 eV and 25%, with differences under 50% off and 85% right in sign). RPBE met it. Trends between faces are barely tested. No measured case had a halogen, a precursor or a large ligand, or was on Mo or a silicide.", "A random 162 steps were searched again on PET-MAD alone, about three times as hard and from another seed. In rev-vdW-DF2 its top was over 0.1 eV lower (about 14% of a typical barrier) in 24, and that much higher in 11. Only 10 of the lower ones were converged saddles that lead to the products, and those were at most 0.5 eV lower.", "As a test of the program alone, VASP made r²SCAN+rVV10 single points on the same structures for 1099 steps of smaller fragments without spin. Its barriers differed from our DFT code's by a mean 0.004 eV (0.6% of their mean size), and by at most 0.03."], "outcome": "The top is a saddle that was converged on DFT's forces, with a negative curvature along its mode. DFT relaxations from its two sides gave the structures before and after it. Those could stop at 0.05 eV/Å, so either may be a shelf and no true minimum.", "top_above_the_reactants_eV": {"rev-vdW-DF2": 1.57, "r²SCAN+rVV10": 1.74, "optB88-vdW": 1.59, "RPBE": 1.51, "range": "0.23 eV, 14% of their mean size (0.17 eV without RPBE)"}, "reaction_energy_eV": {"rev-vdW-DF2": 0.13, "r²SCAN+rVV10": 0.04, "optB88-vdW": 0.16, "RPBE": 0.1, "range": "0.12 eV, 112% of their mean size (0.12 eV without RPBE)", "signs": "agree"}, "rates": {"about": "By transition-state theory, at kT/h over the highest in free energy of the top and the two sides, with no tunnelling, diffusion or count of equivalent paths. Where two fragments meet, a constant is per site, and is to be multiplied by both coverages. The adsorbate's atoms vibrate harmonically on a rigid slab, with imaginary modes and those under 50 cm⁻¹ raised to that, which understates the entropy of what is loosely bound.", "°C": [200, 300, 400], "forward": {"rev-vdW-DF2_zero_point_change_to_the_top_eV": -0.15, "rev-vdW-DF2_prefactor_over_the_top_at_300_°C_per_s": "1.6e+13", "log10_rate_constant_per_s": {"rev-vdW-DF2": [-2.1, 0.7, 2.6], "r²SCAN+rVV10": [-3.8, -0.8, 1.3], "optB88-vdW": [-2.2, 0.5, 2.5], "RPBE": [-1.4, 1.2, 3.1], "range": [2.4, 2.0, 1.8], "range_without_RPBE": [1.7, 1.5, 1.3]}}, "backward": {"rev-vdW-DF2_zero_point_change_to_the_top_eV": -0.16, "rev-vdW-DF2_prefactor_over_the_top_at_300_°C_per_s": "7.0e+12", "log10_rate_constant_per_s": {"rev-vdW-DF2": [-0.9, 1.5, 3.2], "r²SCAN+rVV10": [-3.7, -0.7, 1.3], "optB88-vdW": [-0.7, 1.7, 3.4], "RPBE": [-0.5, 1.9, 3.5], "range": [3.2, 2.6, 2.2], "range_without_RPBE": [3.0, 2.4, 2.1]}}}, "in_rev-vdW-DF2": {"apart": {"CHCHCHCHCCHC*": "C to 3 Ir; C to 1 Ir (×4); C to 2 Ir (×2)", "O*": "O to 3 Ir", "CCHCHCHCCHC*": "C to 3 Ir (×2); C to 1 Ir (×4); C to 2 Ir", "OH*": "O to 2 Ir"}, "along_the_path": {"before": {"eV_against_the_top_on_the_structures_mesh": -1.46, "parting_C11–H12_Å": 1.1, "forming_H12–O13_Å": 2.97, "bonded": "C to 3 Ir; C to 1 Ir (×4); C to 2 Ir (×2); O to 3 Ir"}, "top": {"eV_against_the_top_on_the_structures_mesh": 0.0, "parting_C11–H12_Å": 1.31, "forming_H12–O13_Å": 1.31, "bonded": "C to 3 Ir; C to 1 Ir (×4); C to 2 Ir (×2); O to 1 Ir"}, "after": {"eV_against_the_top_on_the_structures_mesh": -1.27, "parting_C11–H12_Å": 3.1, "forming_H12–O13_Å": 0.98, "bonded": "C to 3 Ir (×2); C to 1 Ir (×4); C to 2 Ir; O to 1 Ir"}}, "at_the_top": {"bonds_to_the_slab_Å": {"C1–Ir(s)": [1.98, 2.03, 2.12], "C2–Ir(s)": [2.19], "C4–Ir(s)": [2.05, 2.27], "C5–Ir(s)": [2.17], "C7–Ir(s)": [2.36], "C9–Ir(s)": [2.2], "C11–Ir(s)": [2.02, 2.08], "O13–Ir(s)": [1.86]}, "own_bonds_Å": {"C1–C2": 1.45, "C2–C4": 1.45, "C4–C5": 1.47, "C5–C7": 1.47, "C7–C9": 1.43, "C9–C11": 1.45, "C11–H12": 1.31}, "bader_charge_e": -1.25, "bader_charges_e": {"C1": -0.37, "C2": -0.05, "C4": -0.17, "C5": -0.07, "C7": -0.05, "C9": -0.07, "C11": -0.36, "O13": -0.74}, "work_function_eV": {"clean": 5.75, "with_it": 4.84}, "d_band_centre_of_the_bonded_atoms_when_clean_eV": -2.13, "largest_move_of_a_slab_atom_Å": 0.2, "wavenumbers_cm-1": "1404i 149 169 229 289 297 351 416 438 447 470 481 524 533 569 594 622 663 772 829 840 856 903 916 941 1036 1102 1113 1153 1157 1271 1318 1342 1376 1428 3002 3038 3040 3075", "structure_Å": "C1 0.00 0.00 1.29; C2 0.24 1.16 2.12; H3 -0.44 1.47 2.92; C4 1.33 2.02 1.69; C5 1.52 3.41 2.11; H6 0.77 3.86 2.77; C7 2.88 3.94 2.28; H8 2.94 4.91 2.78; C9 4.08 3.17 2.19; H10 4.95 3.51 2.76; C11 4.10 1.84 1.60; H12 4.19 0.66 2.14; O13 4.18 -0.64 1.98; Ir(s) -1.49 -0.76 0.15; Ir(s) -0.17 1.69 0.03; Ir(s) 1.29 -0.83 0.04; Ir(s) 2.62 1.54 0.17; Ir(s) 1.22 4.04 0.05; Ir(s) 3.97 4.05 0.18; Ir(s) 5.38 1.61 0.05; Ir(s) 4.00 -0.82 0.14"}}, "run_times": ["a search for a fragment's poses with the learned potential PET-MAD (108 atoms): 1,030 s on 16 vCPUs (AMD EPYC).", "a search for a step's saddles with the learned potential PET-MAD (109 atoms): 3,003 s on 16 vCPUs (AMD EPYC).", "rev-vdW-DF2 search for a saddle and its ends in our DFT code, with the learned potential PET-MAD choosing the steps, 2 runs (109 atoms): 1,305 to 2,038 s each on 16 vCPUs (AMD EPYC).", "rev-vdW-DF2 relaxation of a slab in our DFT code (96 atoms): 58 s on 16 vCPUs (AMD EPYC).", "rev-vdW-DF2 single point on a slab in our DFT code, with a search for lower electronic states, 3 runs (96 to 109 atoms): 30 to 777 s each on 16 vCPUs (AMD EPYC).", "r²SCAN+rVV10 single point on a slab in our DFT code, with a search for lower electronic states, 2 runs (96 to 109 atoms): 206 to 422 s each on 16 vCPUs (AMD EPYC).", "optB88-vdW single point on a slab in our DFT code, with a search for lower electronic states, 2 runs (96 to 109 atoms): 52 to 105 s each on 16 vCPUs (AMD EPYC).", "RPBE single point on a slab in our DFT code, with a search for lower electronic states, 2 runs (96 to 109 atoms): 39 to 83 s each on 16 vCPUs (AMD EPYC).", "searches for saddles and their ends with a learned potential, and not DFT (109 atoms): 6 s on one shared H100.", "rev-vdW-DF2 force constants of an adsorbate by finite differences in our DFT code, 3 runs (109 atoms): 831 to 919 s each on 16 vCPUs (AMD EPYC)."]}